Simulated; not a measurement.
{"formula": "Ba6TeSe4", "space_group": "Cmcm", "property": "a calculation that gave no result", "of": {"calculation": "harmonic phonons", "settings": {"functional": "r2SCAN", "listed": true}}, "method": {"name": "harmonic phonons, for the crystal as relaxed in r²SCAN+rVV10", "program": "dft"}, "notes": ["The remaining notes are on the crystal's structure and ground state.", "r²SCAN+rVV10 can give a metal moments that are too large, or that the real one lacks, and can choose the wrong order."], "caution": "The crystal's structure or ground state is in some doubt; see the notes after the results.", "structure": {"cell": {"a": 4.691, "b": 15.359, "c": 23.713}, "sites": [["Ba", "4a", 0, 0, 0], ["Ba", "4c", 0, 0.1696, 0.25], ["Ba", "8f", 0, 0.2738, 0.5815], ["Ba", "8f", 0, 0.4581, 0.1627], ["Te", "4c", 0, 0.8398, 0.25], ["Se", "8f", 0, 0.0921, 0.1245], ["Se", "8f", 0, 0.3626, 0.0426]], "relaxed_in": "r²SCAN+rVV10", "starting_structure": "a calculated one from the Alexandria database"}, "ground_state": {"method": "r²SCAN+rVV10", "program": "dft", "energy_above_hull_meV_per_atom": 46, "magnetic_order": "ferromagnetic", "kind_of_order_is_decided_in_this_method": false}, "notes_on_the_results": {"notes": ["No spectrum is given, since one of its calculations didn't finish.", "The remaining notes are on the crystal's structure and ground state.", "The magnetic order is undecided, since a rougher run with opposed spins, which are slight within the atomic spheres, ended near or below parallel spins and wasn't followed up."]}, "run_times": {"this_calculation": ["r²SCAN+rVV10 single point, 25 runs (22 atoms, 96 k-points, spin-polarised): 95 s to 6.4 min each on 16 vCPUs, summing to 91 min.", "r²SCAN+rVV10 single point, with its SCF unconverged (44 atoms, 48 k-points, spin-polarised): 4.1 h on 16 vCPUs (Intel Xeon).", "r²SCAN+rVV10 single point, unfinished (44 atoms, 48 k-points, spin-polarised): 5.0 h on 16 vCPUs (Intel Xeon).", "Together these used 169 vCPU-hours."]}}